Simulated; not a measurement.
{"formula": "Ca4ZnO5", "space_group": "I4", "property": "spin–orbit splittings at the band edges", "method": {"name": "r²SCAN with spin–orbit coupling", "program": "dft", "known_error": "In our tests on 11 semiconductors with no atom heavier than tellurium, r²SCAN's split-off energies were typically 5% under the measured ones (in Carrier and Wei, arXiv:cond-mat/0403409), while its gaps are usually too narrow, and its spin splittings have had only one test against measurement (Sakano et al., arXiv:1205.3005)."}, "notes": ["The bands, and so the gap, were made self-consistent with spin–orbit coupling, with no atom moved.", "Coordinates of k are in the reciprocal axes of the conventional cell.", "The remaining notes are on the crystal's structure and ground state.", "The gap in r²SCAN is typically 20 to 30% too narrow, by our tests."], "values": {"r²SCAN_gap_without_the_coupling_eV": 3.88, "r²SCAN_gap_with_the_coupling_eV": 3.88, "valence_top_at": "zone-boundary point k = (0.5, 0, 0.5)", "conduction_bottom_at": "Γ", "valence_spin_splitting_meV": 0, "valence_spin_splitting_coefficient_α_eV_Å": "under 0.05", "conduction_spin_splitting_meV": 0, "conduction_spin_splitting_coefficient_α_eV_Å": "under 0.05"}, "structure": {"cell": {"a": 7.385, "c": 4.776}, "sites": [["Ca", "8c", 0.1011, 0.2965, 0], ["Zn", "2a", 0, 0, 0.4659], ["O", "2a", 0, 0, 0.0358], ["O", "8c", 0.0942, 0.2891, 0.5036]], "relaxed_in": "r²SCAN", "starting_structure": "a calculated one from the Alexandria database"}, "ground_state": {"method": "r²SCAN", "program": "dft", "energy_above_hull_meV_per_atom": 61, "magnetic_order": "none"}, "notes_on_the_results": {"notes": ["Without the coupling, neither edge is a threefold level that lies clear of the other bands, so no split-off energy is given.", "Spins at the valence edge: the band's two branches lie within 1 meV of each other. Near the zone-boundary point k = (0.5, 0, 0.5) they have no splitting that is linear in k, or one with a coefficient under 0.05 eV Å.", "Spins at the conduction edge: the band's two branches lie within 1 meV of each other. Near Γ they have no splitting that is linear in k, or one with a coefficient under 0.05 eV Å."]}, "run_times": {"this_property": ["r²SCAN+SOC single point with band energies (10 atoms, 81 k-points, with a search for the band edges over many further k-points): 18 s on 16 vCPUs (AMD EPYC)."]}}